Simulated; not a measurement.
{"formula": "CuAlSeS", "space_group": "I2_12_12_1", "property": "point defect", "of": {"defect": "N on Se's site"}, "method": {"name": "HSE06 supercell at one k-point, with the atoms held where r²SCAN left them after a search in PBEsol, and corrected for its size", "program": "VASP 6.6.1, with our DFT code for the band gap and the permittivities, and pydefect 0.10.1 for the correction", "known_error": "Only two deep acceptors' levels were checked, which were 0.06 and 0.13 eV deeper than measured; it binds localised holes less deeply than our study in r²SCAN, by up to 2 eV in the widest gaps."}, "notes": ["Charges from +1 to −1 were calculated, in a supercell of 48 atoms whose images lie 10.2 Å apart. There, at one mean-value k-point, away from Γ, VASP relaxed eight defect structures with PBEsol, and then, with r²SCAN, the best at each charge that the defect held. A relaxation stops, often at its first step in the second functional, once it is predicted to gain under 4 meV more in the first or 8 meV in the second, and that gain is counted. One that runs out of steps may have up to 50 meV left. The size correction (after Kumagai and Oba) uses a static permittivity of 8.3 to 8.6 by axis.", "Only the nearest neighbours are listed, so longer bonds may be left out.", "The remaining notes are on the crystal's structure and ground state.", "r²SCAN puts Cu's and Ag's filled d levels too high, so such a compound's gap is typically 0.6 to 1.1 eV too narrow, and can close."], "caution": "Some of these results are doubtful; see the notes after them.", "values": {"host_band_gap_eV": 2.62, "stable_charges": [0, -1], "further_charges_may_be_stable": true, "transition_levels": [{"charges": "0/-1", "above_valence_band_eV": 0.4, "below_conduction_band_eV": 2.23}]}, "structure": {"cell": {"a": 5.447, "b": 5.436, "c": 10.765}, "sites": [["Cu", "4c", 0, 0.25, 0.1395], ["Al", "4c", 0, 0.25, 0.6297], ["Se", "4b", 0.25, 0.4978, 0], ["S", "4a", 0.2614, 0, 0.25]], "relaxed_in": "r²SCAN", "starting_structure": "a calculated one from the Materials Project"}, "ground_state": {"method": "r²SCAN", "program": "our DFT code", "energy_above_hull_meV_per_atom": 9, "magnetic_order": "none"}, "notes_on_the_results": {"notes": ["VASP then ran HSE06 on two of the defect's structures and on the perfect cell, with the atoms held. Those are the states that were stable in r²SCAN or might become so, and the hybrid hasn't tested any other charge. The valence-band top is the perfect cell's highest level, moved by r²SCAN's step from its k-point to the true top, and the gap of 2.6 eV is HSE06's by our DFT code.", "As the Fermi level rises through the gap, the defect's charge goes from 0 to −1. (0/−1) lies 0.40 eV above the valence-band top and 2.23 eV below the conduction-band bottom. No positive state was found to be stable in the gap (but no starting structure put a second hole into the first one's distortion).", "Counting from the valence-band top, the study from r²SCAN's energies, in the same gap, has (0/−1) at 0.59 eV. That study's energy at a charge of 0 isn't plain r²SCAN's, whose self-interaction tends to spread a carrier. The trapped hole's energy is taken from its orbital, as calculated in the same structure without that carrier.", "At a charge of −1, it has 2 Al at 1.82 Å and 2 Cu at 2.01 Å, where Se had 2 Al at 2.38 Å and 2 Cu at 2.43 Å, and lies 0.3 Å off the site. At a charge of 0, with one unpaired electron and 75% of the atoms' spin on two Cu and one N, it has 2 Al at 1.86 Å and 2 Cu at 1.98 Å, where Se had 2 Al at 2.38 Å and 2 Cu at 2.43 Å, and lies 0.3 Å off the site.", "With self-interaction taken out, the study in r²SCAN traps a hole 0.59 eV from the valence-band top, at a charge of 0. Methods can differ by half an eV or more on such a carrier, even on one structure.", "HSE06 often makes so wide a gap too narrow, by a few tenths of an eV or, in the widest, by over 2 eV, so levels may lie further from one edge or both than is given, and one just inside the true gap may be missed."]}, "run_times": {"this_property": ["Our DFT code, r²SCAN single point (8 atoms, 72 k-points): 6 s on 4 vCPUs (AMD EPYC 9R45).", "Our DFT code, HSE06 single point with band energies (8 atoms, 75 k-points, bands at 3 k-points): 55 s on 16 vCPUs (AMD EPYC).", "Our DFT code, r²SCAN single point with band energies (8 atoms, 128 k-points, bands at 4 k-points): 11 s on 4 vCPUs (AMD EPYC).", "Our DFT code, r²SCAN DFPT Γ-point phonons, permittivity and Born charges with their ground state (8 atoms, 96 k-points, further k-points of its own for the field's response): 32 s on 16 vCPUs (AMD EPYC).", "pydefect, finite-size charge corrections, 12 runs: 2 to 3 s each on 4 vCPUs, summing to 25 s.", "Its runs, timed or not, include those on the perfect crystal, and the semilocal search for the defect's structures."]}}